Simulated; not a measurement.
{"formula": "MgHf2TiN4", "space_group": "Imma", "property": "electric field gradients and quadrupole couplings", "method": {"name": "r²SCAN", "program": "dft", "known_error": "In our tests on 74 crystals, 83 quadrupole couplings of various elements lay typically 10% from the measured ones, and within 25% four times in five, though small ones can be far off."}, "notes": ["The gradients are for atoms at rest. Vzz is the tensor's principal value of largest size. A coupling is the size of eQVzz/h, for the isotope's tabulated quadrupole moment Q (Stone, IAEA, INDC(NDS)-0833, 2021). A site's number counts its element's sites in the structure's order.", "Spin–orbit coupling is left out, which can move the gradients at and beside Hf. In our tests it moved some heavy elements' by next to nothing, and Bi's in Bi₂Se₃ by over half."], "caution": "Some of these results are doubtful; see the notes after them.", "values": {"sites": {"Mg": {"Vzz_1e21_V_per_m2": -0.08, "asymmetry": 0.38, "isotope": "25Mg", "quadrupole_coupling_size_MHz": 0.393, "highest_NQR_line_MHz": 0.115}, "Hf1": {"Vzz_1e21_V_per_m2": 2.43, "asymmetry": 0.0, "isotope": "177Hf", "quadrupole_coupling_size_MHz": 198, "highest_NQR_line_MHz": 42.4}, "Hf2": {"Vzz_1e21_V_per_m2": -0.64, "asymmetry": 0.83, "isotope": "177Hf", "quadrupole_coupling_size_MHz": 51.8, "highest_NQR_line_MHz": 10.3}, "Ti": {"Vzz_1e21_V_per_m2": 0.81, "asymmetry": 0.12, "isotope": "49Ti", "quadrupole_coupling_size_MHz": 4.85, "highest_NQR_line_MHz": 1.04}, "N1": {"Vzz_1e21_V_per_m2": -0.32, "asymmetry": 0.45, "Vzz_axis": "along its bonds to Hf and Mg", "isotope": "14N", "quadrupole_coupling_size_MHz": 0.159, "highest_NQR_line_MHz": 0.137}, "N2": {"Vzz_1e21_V_per_m2": 0.42, "asymmetry": 0.43, "Vzz_axis": "along its bonds to Hf and Ti", "isotope": "14N", "quadrupole_coupling_size_MHz": 0.21, "highest_NQR_line_MHz": 0.18}}}, "structure": {"cell": {"a": 6.249, "b": 6.255, "c": 8.831}, "sites": [["Mg", "4a", 0, 0, 0], ["Hf", "4b", 0, 0, 0.5], ["Hf", "4c", 0.25, 0.25, 0.25], ["Ti", "4d", 0.25, 0.25, 0.75], ["N", "8h", 0, 0.0041, 0.751], ["N", "8i", 0.2479, 0.25, 0.5023]], "relaxed_in": "r²SCAN", "starting_structure": "a calculated one from the Alexandria database"}, "ground_state": {"method": "r²SCAN", "program": "dft", "energy_above_hull_meV_per_atom": 51, "magnetic_order": "none"}, "notes_on_the_results": {"notes": ["At N1, a coarser mesh of k-points changes the gradient by 8%.", "By Löwdin's projections, N1's p orbital along the axis of Vzz holds 1.49 electrons, and the two across it 1.44 each on average; N2's p orbital along the axis of Vzz holds 1.46 electrons, and the two across it 1.50 each on average. These counts move charge from anions to cations, so they compare only between sites with like neighbours, and to about 0.03 electron. In our tests an imbalance of under 0.2 electron followed the gradient poorly.", "At Mg, Hf1, Hf2 and Ti, a coarser mesh of k-points may change the gradient by up to a quarter, or by 0.04 × 10²¹ V/m² where it is small.", "Where the asymmetry is near 1, Vzz's sign and axis say little."]}, "run_times": {"this_property": ["r²SCAN single point with electric field gradients, 2 runs (16 atoms): 14 s (10×10×10 k-mesh) and 18 s (8×8×8 k-mesh) on 16 vCPUs.", "r²SCAN single point (16 atoms, 8×8×8 k-mesh): 19 s on 16 vCPUs (AMD EPYC).", "Together these used 14 vCPU-minutes."]}}